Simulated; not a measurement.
{"formula": "P4N4F8", "space_group": "P2_1/c", "property": "relaxed structure and formation energy", "method": {"name": "r²SCAN+rVV10", "program": "dft", "known_error": "On crystals of molecules or chains in our tests, it missed measured formation enthalpies by 0.07 eV per atom and volumes by 3% on average; but in 131 F-rich crystals, r²SCAN+rVV10, mostly without a U, made every volume smaller than the measured one, by 6% on average. Its competing phases and elements may have used any of our builds. Put on one zero, their energies agreed within 0.13 meV per atom in nine of ten, but about one magnetic run in fifty ended in another state."}, "notes": ["The hull is built from a list of measured and predicted phases of these elements, in the same method. Most of those were relaxed by a learned potential and then loosely by DFT, which in a few left the potential's cell as it was.", "The cohesive energy is relative to free atoms, and not to free molecules.", "A label such as P1 counts that element's sites, in the structure's order.", "The formation energy is relative to black P (measured enthalpies usually start from red P or else from white P, which lies higher), N₂ molecules and F₂ molecules.", "In a crystal of molecules, the gap in r²SCAN+rVV10 was typically 35 to 45% narrower than by G₀W₀ in our tests."], "caution": "Some of these results are doubtful; see the notes after them.", "structure": {"cell": {"a": 4.676, "b": 13.396, "c": 7.215, "beta": 108.86}, "sites": [["P", "4e", 0.0609, 0.1206, 0.189], ["P", "4e", 0.3528, 0.5713, 0.7108], ["N", "4e", 0.2155, 0.6102, 0.4987], ["N", "4e", 0.2817, 0.0333, 0.2769], ["F", "4e", 0.0589, 0.6585, 0.1493], ["F", "4e", 0.3094, 0.6498, 0.855], ["F", "4e", 0.2507, 0.2119, 0.1707], ["F", "4e", 0.3009, 0.0781, 0.7392]], "relaxed_in": "r²SCAN+rVV10", "before_relaxation": {"source": "a calculated one from the Materials Project", "space_group": "P2_1/c", "cell": {"a": 5.375, "b": 14.796, "c": 7.896, "beta": 110.44}, "sites": [["P", "4e", 0.0897, 0.0923, 0.2164], ["P", "4e", 0.2447, 0.5966, 0.6668], ["N", "4e", 0.1385, 0.6199, 0.4612], ["N", "4e", 0.2403, 0.0006, 0.2409], ["F", "4e", 0.0207, 0.6044, 0.1269], ["F", "4e", 0.1224, 0.6635, 0.7691], ["F", "4e", 0.3042, 0.1682, 0.2693], ["F", "4e", 0.4618, 0.1294, 0.758]]}}, "values": {"formation_energy_eV_per_atom": -1.96, "energy_above_hull_meV_per_atom": 0, "cohesive_energy_eV_per_atom": 4.49, "band_gap_eV": 6.01, "gap_is_direct": false, "least_direct_gap_eV": 6.26, "density_g_per_cm3": 2.58, "volume_Å3_per_atom": 13.37, "magnetic_order": "none", "dimensions_of_bonding": 0, "is_polar": false, "nearest_neighbours_Å": {"P–F": 1.53, "P–N": 1.55}, "neighbours": {"P1 and P2": "2 F at 1.53 to 1.54 Å and 2 N at 1.55 Å", "N1 and N2": "2 P at 1.55 Å (137 to 149° apart)", "F1, F2, F3 and F4": "1 P at 1.53 to 1.54 Å"}, "lowest_mixture_of_other_formulas": [{"formula": "PF5", "space_group": "P6_3/mmc", "share_of_atoms": 0.6, "formation_energy_eV_per_atom": -2.827, "structure_is_from": "the Materials Project"}, {"formula": "P3N5", "space_group": "C2/c", "share_of_atoms": 0.4, "formation_energy_eV_per_atom": -0.464, "structure_is_from": "the Materials Project"}], "energy_above_that_mixture_meV_per_atom": -79}, "measured": ["Measured at an unlisted temperature: a = 5.160 Å, b = 13.830 Å, c = 7.400 Å and β = 109.30° (The Structure of Crystals 3, 467, 1951; COD 5910159). The relaxed volume is 14.2% smaller. In the measured cell, the relaxed fractional coordinates put the farthest atom 0.42 Å from its measured place. One P atom's 2 nearest N in the measured crystal lie at a mean of 1.51 Å, and in the relaxed one the same atoms lie at a mean of 1.55 Å. Either the calculation or the measurement may be at fault, since published coordinates are often much less sure than the cell.", "Measured: density 2.2 g/cm³ (monoclinic, high-temperature form, pycnometry).", "Measured: density 2.22 g/cm³ (monoclinic, single crystal, directly measured, not X-ray).", "Measured: volume 15.58 Å³/atom (diffraction)."], "notes_on_the_results": {"notes": ["DFT reaches this structure both by itself and after a learned potential has taken the relaxation's first steps. No distortion of lower symmetry was looked for, except any that an order of spins or orbitals brings, so the crystal may be unstable against one.", "The crystal's relaxation moved far from the starting structure.", "Through its 2 N and 2 F, each P shares corners with 2 P (P–N–P 137 to 149°).", "The strongest bonds, judged by their lengths, form separate P₄N₄F₈ groups, and the shortest contact between those is F–F at 2.74 Å.", "Another structure of this formula, one from the Materials Project in space group Cmc2_1, whose strongest bonds, judged by their lengths, form chains, lies 3 meV per atom below the crystal, which counts as a tie, and has nearly the same volume.", "The relaxed crystal is itself among the listed phases, one from the Materials Project, and the Materials Project or the COD lists a sample in its space group.", "No moments survive from a start with parallel spins.", "The band gap is indirect, from the zone-boundary point k = (0.5, 0, 0) to Γ. The least direct gap lies at Γ. Here k is in the reciprocal axes of the conventional cell."]}, "run_times": {"relaxation_and_ground_state": ["The learned potential PET-MAD, first guess at the structure, which DFT may not use (32 atoms): 31 s on 4 vCPUs (AMD EPYC).", "r²SCAN+rVV10 single point, 2 runs (32 atoms, spin-polarised): 18 s (24 k-points) and 20 s (20 k-points) on 16 vCPUs (Intel Xeon).", "r²SCAN+rVV10 relaxation, 4 runs (32 atoms): from 6 s (12 k-points, 2 steps) to 35 s (24 k-points, 10 steps) on 16 vCPUs (Intel Xeon), summing to 97 s.", "r²SCAN+rVV10 single point with band energies, 3 runs (32 atoms, 24 k-points): from 5 s (bands at 11 k-points) to 23 s (bands at 85 k-points) on 16 vCPUs, summing to 47 s.", "Together these used 51 vCPU-minutes."]}}